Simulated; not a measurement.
{"title": "A matched pair for the selective deposition of ZnO: ZnEt₂, with SiMe₃(NMe₂) as the inhibitor, on Mo(110) and on HfO₂", "precursor": "ZnEt₂ [diethylzinc]", "inhibitor": "SiMe₃(NMe₂) [(dimethylamino)trimethylsilane]", "co-reactant": "H₂O [water]", "series": ["Selective deposition: each precursor, after SiMe₃(NMe₂) [(dimethylamino)trimethylsilane], on two surfaces. The first is bare Mo(110), and the second is amorphous HfO₂ with 6.7 OH per nm²"], "method": "Plane-wave PAW DFT, on periodic slabs. Learned potentials quenched any glass and proposed the poses and paths, and r²SCAN+rVV10 refined the lowest, so it gives the structures, bond lengths and charges. The other functionals' energies are single points on those structures, with hybrids only where the slab has a gap. A lower pose or path may exist, and only a few sorts of first reaction were searched. On a layer those were up to three sorts at what is left of the surface, and one attack on the inhibitor.", "known_errors": "Such calculations failed our test of whether they predict a measured selectivity. A kinetic rule, which we fixed beforehand, turned their energies into a call of growth on one surface, on the other, or with no selectivity. It was right for 22 of 50 published cases (44%), where always saying “no selectivity” is right for 25. Of the 25 selective cases it got 6 and had 3 backwards, and it called 9 of the other 25 selective. Where all the functionals agreed it was right for 19 of 38. On 24 further cases it got 11, as does that same guess. This tests the slabs, the energies and that rule together, and says nothing of any one energy's accuracy. The simpler comparisons of rates that are given here weren't tested themselves, and neither they nor the methods' agreement should be read as a forecast of whether or where a film grows. Each surface is one small, ideal patch, which is taken to stay as it is. A rate is that of the most reactive site that was found, however scarce, so a face with few such sites can seem as reactive as one with many. Steps, grain boundaries, dirt, later reactions, the precursor's decomposition in the gas and the growth of nuclei are left out, so a ratio of first steps' rates isn't a film's selectivity. This method's transition states missed our check against measurements: r²SCAN+rVV10 put 18 of 19, mostly of small molecules on silicon and metals, lower against the gas than experiments do, and was off by 0.38 eV on average (76% of their mean size, or 3.7 decades in a rate at 250 °C), and rev-vdW-DF2 by 0.30 eV (59%). A second check judged r²SCAN+rVV10's mean errors by pass marks that we fixed beforehand. Its measurements are mostly of small molecules, and its desorptions mostly of weakly bound ones, near 200 K. The 55 free-energy barriers to desorption from metals were 22% off, mostly too high, which passes, but is no better than guessing one value for all (rev-vdW-DF2 was 30% off, mostly too low, and misses). Without Au and Ag r²SCAN+rVV10's error is 32%, which would miss. The 31 on bare oxides and graphite were 18% off, which passes (rev-vdW-DF2 was 29% off, and misses). The 20 prefactors of desorption were 1.5 decades off, mostly too high, which only just passes, but is no better than guessing one value for all. The 16 free-energy barriers to a first reaction on metals were 26% off, mostly too low, which misses (rev-vdW-DF2 was 26% off, mostly too low, and misses). The 14 free-energy barriers to a layer's decomposition on metals were 51% off, mostly too high, which misses, and is no better than guessing one value for all (rev-vdW-DF2 was 50% off, and misses). The worst was four times too high, in a perfect layer that left its fragments no free site, and 3 more layers gave no value. The 10 chances that a precursor reacts at a collision were 4.2 decades off, too high in 8, which misses, and is no better than guessing one value for all (rev-vdW-DF2 was 4.0 decades off, too high in 8, and misses). About half of those references are our estimates from the dose that saturates a face, whereas the calculation is for its best site. The 12 chances that H₂ or CH₄ reacts at a collision with a metal were 1.6 decades off, too high in 12, which passes (rev-vdW-DF2 was 1.0 decades off, too high in 10, and passes). The 43 full layers' densities were 27% off, which misses. On metals the outcome was right for 42 of 43 molecules that react on heating, and 18 of 27 that leave whole, which misses. Another 5 of its slowest cases hadn't ended. No rate was checked for a precursor of Mo, Ru or Hf, on a native oxide, or for any precursor on a layer.", "definitions": "Energies are electronic ones, in eV, with no zero-point term. A binding energy, a top and a reaction energy count from the surface and the molecule apart, and are negative where they lie lower. A reaction's top is its highest saddle, or what stands in for one, and its products may lie higher still. Its barrier is that top above the whole molecule's bound state, as it's given. No barrier was searched between that state and the gas or a path's start, so the desorption barrier is taken as the binding's size. A reaction's values are those of the site where its path was followed, and its product may lie lower at another. A table of the fastest reaction's rates takes each method's own fastest at each temperature. But on a layer each reaction's way in from the gas was followed too, and gives the top where it's the harder step. A layer's loss counts from the intact layer, with any co-reactant apart. It's that of one of the better-held molecules, so a weaker one may go sooner, and the last ones later. A method that has no value for it is given r²SCAN+rVV10's in the fates. Those and the uptakes are a freshly dosed layer's, before any co-reactant. A star marks what is bound to the surface, and ·H a molecule or ligand that has taken up a hydrogen.", "rates": {"about": "Rates are by transition-state theory, from each named method's energies on r²SCAN+rVV10's structures, with a value for each temperature. The spread is the range of the methods' logarithms. rev-vdW-DF2 and optB88-vdW are close kin, so their agreement shows little. Gases are ideal, with their translation, rigid rotation, symmetry number and spin. Calculated vibrations are r²SCAN+rVV10's harmonic ones, of the whole molecule and of the surface's light atoms that it engages. A small imaginary one counts as real, and any under 50 cm⁻¹ is raised to that. Estimated vibrations come from a rule of ours, which turns a gas's rigid motions into soft vibrations and is fitted to calculated ones, so their prefactors are only typical ones. On 919 calculated states, most of them outside that fit, it misses the free energy's thermal part by 12% on average (about 13-fold in a rate at 280 °C), and by far more with bulky ligands, so it's shifted to match a like calculated state where there is one. For a bulky precursor that is bonded or reacting on an insulator's layer, that shift instead comes from fits of ours to how tightly its structure is held, made on about 4,000 calculated states. With each face left out in turn, they miss those states' thermal part by 5% on average (about threefold in a rate at 250 °C). They're less sure in the most crowded states, and at a top that is no saddle. On a conductor's layer the same fits are used, and are less sure, since they were made on insulators. They're corrected there by half of their mean miss on the clean face, for that precursor or else for others. Every site is taken to cover 0.2 nm², to match the calculated one, to ignore its neighbours and to trap each molecule that strikes it while it's empty. Desorption follows from that by detailed balance. “At once” marks a constant over kT/h, about 10¹³ s⁻¹, where this theory fails and no spread is given. A reaction's rate is how fast an unreacted site is converted for good, if that were its only reaction. A product can fall back until its by-product leaves, or until a further step uses it up, which is assumed to take a second. Only the time that a site spends unreacted is counted, so a rate can exceed that step's. A reaction with no barrier, whose product lies below the bound molecule, is taken straight from the gas, with no wait as that molecule, so its rate is an upper limit. A layer's group that leaves as a molecule counts as lost only once it's in the gas. An H atom that splits off an arriving molecule on a metal is assumed not to return. The rate includes the wait for a molecule, so it can't exceed the collisions, and methods that all reach that limit may still differ on the barrier. Tunnelling, other conformers and a weakly bound molecule's free gliding are left out, so the spread isn't the whole error. These are single steps on an ideal face, and not rates of growth.", "celsius": [150, 250, 350], "pressures_Pa": {"precursor": 10, "inhibitor": 100, "co-reactant": 100}}, "surfaces": {"Mo(110)": {"is": "bare Mo(110)", "work_function_eV": {"r²SCAN+rVV10": 4.74}}, "HfO₂": {"is": "amorphous HfO₂ with 6.7 OH per nm²", "note": "This is one patch of 1.2 nm² of one glass, whose sites differ from each other and from other patches'.", "slab's_band_edges_from_the_vacuum_eV": {"r²SCAN+rVV10": {"highest_filled": -5.69, "lowest_empty": -1.4}, "HSE06-D3(BJ)": {"highest_filled": -6.39, "lowest_empty": -1.07}}}}, "precursor_on_the_clean_surfaces": {"Mo(110)": {"cell": "1.12 nm², 64 atoms before the gas, 3×3 k-points and 510 eV", "whole_molecule": {"held_by": "4 bonds between its Zn and the face's Mo and 1 bond between its C and the face's Mo", "shortest_distances_Å": {"its Zn to the face's Mo": 2.58, "its C to the face's Mo": 2.37}, "its_most_stretched_bond": "Zn–C, by 15%", "bader_charge_of_the_bound_molecule_e": -0.44, "binding_energy_eV": {"r²SCAN+rVV10": -2.04, "rev-vdW-DF2": -1.68, "optB88-vdW": -1.68, "spread": "0.36 eV (18%)"}, "vibrations": "calculated", "desorption": {"log10_prefactor_per_second_at_250_C": 17.2, "log10_rate_constant_per_second": {"r²SCAN+rVV10": [-6.7, -2.1, 1.0], "rev-vdW-DF2": [-2.4, 1.4, 3.9], "optB88-vdW": [-2.4, 1.4, 3.9], "spread": [4.3, 3.5, 2.9]}}}, "fastest_reaction_by_r²SCAN+rVV10_at_250_C": {"equation": "ZnEt₂ → C₄H₉Zn* + H*, by C–H scission", "doubts": ["Some of these results are doubtful; see the notes after them."], "sort": "scission of one of its C–H bonds", "lengths_at_its_top_Å": {"C–H, parting": 1.66}, "bader_charge_of_the_gas's_atoms_at_its_end_e": -1.33, "barrier_eV": {"r²SCAN+rVV10": 0.32, "rev-vdW-DF2": 0.26, "optB88-vdW": 0.28, "spread": "0.06 eV (19%)"}, "top_eV": {"r²SCAN+rVV10": -1.72, "rev-vdW-DF2": -1.42, "optB88-vdW": -1.4, "spread": "0.32 eV (19%)"}, "vibrations": "calculated and estimated", "log10_prefactor_per_second_at_250_C": 13.3, "notes_on_the_results": {"doubts": ["In its product's settled form a further bond (Zn–C) is 37% longer than in the gas, and so has all but parted.", "Its reaction energy is that of a lower form of the product, to which no way was calculated."]}}, "log10_rate_of_the_fastest_reaction_per_site_per_second": {"r²SCAN+rVV10": [4.4, 4.3, 4.3], "rev-vdW-DF2": [4.4, 4.3, 4.3], "optB88-vdW": [4.4, 4.3, 4.3], "spread": [0.0, 0.0, 0.0]}, "other_reactions": [{"equation": "ZnEt₂ → ZnEt* + Et*", "doubts": ["Some of these results are doubtful; see the notes after them."], "notes_on_the_results": {"doubts": ["Its saddle is very loose, or another motion's."]}}, {"equation": "ZnEt₂ → ZnC₂H₅* + C₂H₅*", "no_result": "DFT followed it, but its top, its product or its rate was unsound, so its values are left out. As calculated it wasn't clearly faster than those that are given, though it might be."}]}, "HfO₂": {"cell": "1.19 nm², 105 atoms before the gas, 1×1 k-points and 540 eV", "whole_molecule": {"held_by": "1 bond between its Zn and the face's Hf", "shortest_distances_Å": {"its Zn to the face's Hf": 3.29}, "bader_charge_of_the_bound_molecule_e": -0.04, "binding_energy_eV": {"r²SCAN+rVV10": -1.06, "rev-vdW-DF2": -0.75, "optB88-vdW": -1.0, "HSE06-D3(BJ)": -1.16, "ωB97M-V": -1.09, "spread": "0.41 eV (39%)"}, "vibrations": "calculated", "desorption": {"log10_prefactor_per_second_at_250_C": 17.2, "log10_rate_constant_per_second": {"r²SCAN+rVV10": [5.5, 7.8, 9.3], "rev-vdW-DF2": [9.3, 10.9, 11.9], "optB88-vdW": [6.3, 8.4, 9.8], "HSE06-D3(BJ)": [4.4, 6.9, 8.5], "ωB97M-V": [5.2, 7.5, 9.1], "spread": [4.9, 4.0, 3.4]}}}, "fastest_reaction_by_r²SCAN+rVV10_at_250_C": {"equation": "O–H* + ZnEt₂ → O–ZnEt* + C₂H₆", "sort": "exchange of its Et with the face's O–H", "lengths_at_its_top_Å": {"O–H, parting": 1.21, "Zn–C, parting": 2.11, "H–C, forming": 1.45, "Zn–O, forming": 2.64}, "barrier_eV": {"r²SCAN+rVV10": 0.61, "rev-vdW-DF2": 0.57, "optB88-vdW": 0.7, "HSE06-D3(BJ)": 0.71, "ωB97M-V": 0.83, "spread": "0.26 eV (43%)"}, "top_eV": {"r²SCAN+rVV10": -0.45, "rev-vdW-DF2": -0.18, "optB88-vdW": -0.31, "HSE06-D3(BJ)": -0.46, "ωB97M-V": -0.27, "spread": "0.28 eV (62%)"}, "reaction_energy_with_the_by_product_in_the_gas_eV": {"r²SCAN+rVV10": -1.92, "rev-vdW-DF2": -1.64, "optB88-vdW": -1.78, "HSE06-D3(BJ)": -1.97, "ωB97M-V": -1.89, "spread": "0.33 eV (17%)"}, "the_same_with_the_product_settled_to_a_lower_form_which_the_rates_do_not_use_eV": {"r²SCAN+rVV10": -2.03, "rev-vdW-DF2": -1.72, "optB88-vdW": -1.88, "HSE06-D3(BJ)": -2.07, "ωB97M-V": -2.01, "spread": "0.35 eV (17%)"}, "desorption_barrier_of_the_by_product_eV": {"r²SCAN+rVV10": 0.31, "rev-vdW-DF2": 0.23, "optB88-vdW": 0.3, "HSE06-D3(BJ)": 0.31, "ωB97M-V": 0.33, "spread": "0.10 eV (32%)"}, "vibrations": "calculated", "log10_prefactor_per_second_at_250_C": 12.0}, "log10_rate_of_the_fastest_reaction_per_site_per_second": {"r²SCAN+rVV10": [4.2, 3.5, 2.8], "rev-vdW-DF2": [1.4, 0.9, 0.6], "optB88-vdW": [2.9, 2.1, 1.6], "HSE06-D3(BJ)": [4.1, 3.5, 2.8], "ωB97M-V": [2.4, 1.8, 1.3], "spread": [2.8, 2.6, 2.2]}, "other_reactions": [{"equation": "ZnEt₂ → ZnEt* + Et*", "doubts": ["Some of these results are doubtful; see the notes after them."], "r²SCAN+rVV10": {"reaction_energy_eV": -0.72}, "notes_on_the_results": {"doubts": ["At 250 °C its product mostly falls back.", "Its reaction energy is that of a lower form of the product, to which no way was calculated."]}}]}}, "inhibitor_on_the_clean_surfaces": {"Mo(110)": {"cell": "1.12 nm², 64 atoms before the gas, 3×3 k-points and 510 eV", "whole_molecule": {"held_by": "1 bond between its N and the face's Mo", "shortest_distances_Å": {"its N to the face's Mo": 2.45}, "its_most_stretched_bond": "Si–N, by 5%", "bader_charge_of_the_bound_molecule_e": -0.12, "binding_energy_eV": {"r²SCAN+rVV10": -1.33, "rev-vdW-DF2": -1.1, "optB88-vdW": -1.15, "spread": "0.23 eV (17%)"}, "vibrations": "calculated", "desorption": {"log10_prefactor_per_second_at_250_C": 18.6, "log10_rate_constant_per_second": {"r²SCAN+rVV10": [3.2, 6.1, 8.1], "rev-vdW-DF2": [5.9, 8.4, 10.0], "optB88-vdW": [5.3, 7.9, 9.6], "spread": [2.7, 2.3, 1.9]}}}, "fastest_reaction_by_r²SCAN+rVV10_at_250_C": {"equation": "SiMe₃(NMe₂) → C₅H₁₄NSi* + H*, by C–H scission", "doubts": ["Some of these results are doubtful; see the notes after them."], "sort": "scission of one of its C–H bonds", "lengths_at_its_top_Å": {"C–H, parting": 1.43}, "bader_charge_of_the_gas's_atoms_at_its_end_e": -1.11, "barrier_eV": {"r²SCAN+rVV10": 0.41, "rev-vdW-DF2": 0.4, "optB88-vdW": 0.48, "spread": "0.08 eV (20%)"}, "top_eV": {"r²SCAN+rVV10": -0.92, "rev-vdW-DF2": -0.7, "optB88-vdW": -0.67, "spread": "0.25 eV (27%)"}, "vibrations": "calculated", "log10_prefactor_per_second_at_250_C": 12.0, "notes_on_the_results": {"doubts": ["Its reaction energy is that of a lower form of the product, to which no way was calculated."]}}, "log10_rate_of_the_fastest_reaction_per_site_per_second": {"r²SCAN+rVV10": [5.4, 5.3, 5.3], "rev-vdW-DF2": [5.4, 5.3, 4.8], "optB88-vdW": [5.4, 5.2, 4.6], "spread": [0.0, 0.1, 0.7]}, "other_reactions": [{"equation": "SiMe₃(NMe₂) → SiC₄H₁₂N* + CH₃*", "doubts": ["Some of these results are doubtful; see the notes after them."], "notes_on_the_results": {"doubts": ["Its reaction energy is that of a lower form of the product, to which no way was calculated."]}}, {"equation": "SiMe₃(NMe₂) → SiMe₃* + NMe₂*", "doubts": ["Some of these results are doubtful; see the notes after them."], "notes_on_the_results": {"doubts": ["No path was found.", "On its path the molecule comes near its periodic image, so the values include that contact."]}}]}, "HfO₂": {"cell": "1.19 nm², 105 atoms before the gas, 1×1 k-points and 540 eV", "whole_molecule": {"held_by": "1 bond between its N and the face's Hf", "shortest_distances_Å": {"its N to the face's Hf": 2.73}, "its_most_stretched_bond": "Si–N, by 4%", "bader_charge_of_the_bound_molecule_e": 0.02, "binding_energy_eV": {"r²SCAN+rVV10": -1.17, "rev-vdW-DF2": -0.89, "optB88-vdW": -1.18, "HSE06-D3(BJ)": -1.27, "ωB97M-V": -1.31, "spread": "0.42 eV (36%)"}, "vibrations": "calculated", "desorption": {"log10_prefactor_per_second_at_250_C": 19.3, "log10_rate_constant_per_second": {"r²SCAN+rVV10": [6.9, 9.3, 10.9], "rev-vdW-DF2": [10.4, 12.1, "at once"], "optB88-vdW": [6.9, 9.3, 10.9], "HSE06-D3(BJ)": [5.8, 8.4, 10.1], "ωB97M-V": [5.3, 8.0, 9.8], "spread": [5.1, 4.1, null]}}}, "fastest_reaction_by_r²SCAN+rVV10_at_250_C": {"equation": "O–H* + SiMe₃(NMe₂) → O–SiMe₃* + HNMe₂", "sort": "exchange of its NMe₂ with the face's O–H", "lengths_at_its_top_Å": {"O–H, parting": 1.67, "H–N, forming": 1.04, "Si–O, forming": 1.85}, "barrier_eV": {"r²SCAN+rVV10": 0.76, "rev-vdW-DF2": 0.59, "optB88-vdW": 0.73, "HSE06-D3(BJ)": 0.84, "ωB97M-V": 0.98, "spread": "0.39 eV (51%)"}, "top_eV": {"r²SCAN+rVV10": -0.41, "rev-vdW-DF2": -0.29, "optB88-vdW": -0.45, "HSE06-D3(BJ)": -0.43, "ωB97M-V": -0.33, "spread": "0.16 eV (39%)"}, "reaction_energy_with_the_by_product_in_the_gas_eV": {"r²SCAN+rVV10": -0.96, "rev-vdW-DF2": -0.85, "optB88-vdW": -0.94, "HSE06-D3(BJ)": -1.02, "ωB97M-V": -0.95, "spread": "0.17 eV (18%)"}, "desorption_barrier_of_the_by_product_eV": {"r²SCAN+rVV10": 0.95, "rev-vdW-DF2": 0.84, "optB88-vdW": 1.01, "HSE06-D3(BJ)": 0.97, "ωB97M-V": 0.93, "spread": "0.17 eV (18%)"}, "vibrations": "calculated", "log10_prefactor_per_second_at_250_C": 11.8}, "log10_rate_of_the_fastest_reaction_per_site_per_second": {"r²SCAN+rVV10": [1.0, 0.4, -0.1], "rev-vdW-DF2": [-0.4, -0.8, -1.0], "optB88-vdW": [1.5, 0.7, 0.2], "HSE06-D3(BJ)": [1.0, 0.5, 0.0], "ωB97M-V": [-0.3, -0.4, -0.8], "spread": [1.9, 1.5, 1.2]}, "other_reactions": [{"equation": "SiMe₃(NMe₂) → SiMe₃* + NMe₂*, with further changes of bonds", "doubts": ["Some of these results are doubtful; see the notes after them."], "r²SCAN+rVV10": {"reaction_energy_eV": -1.41}, "notes_on_the_results": {"doubts": ["Bonds other than its own changed too, and the energies include that.", "Its reaction energy is that of a lower form of the product, to which no way was calculated."]}}]}}, "inhibitor_layers": {"Mo(110)": {"form": "a layer of SiC₅H₁₄N from SiMe₃(NMe₂), held by C–Mo and N–Mo bonds (SiMe₃(NMe₂) → SiC₅H₁₄N* + ½ H₂)", "molecules_in_the_cell": 3, "molecules_per_nm2": 2.0, "height_Å": 5.5, "bonds_to_the_face": {"C–Mo": {"for_each_molecule": 2.3, "mean_Å": 2.36}, "N–Mo": {"for_each_molecule": 1.0, "mean_Å": 2.44}}, "share_of_the_face_hidden_from_above": 0.82, "widest_opening_from_above_Å": 1.9, "widest_opening_with_one_missing_Å": 7.2, "energy_of_adding_the_first_eV": {"r²SCAN+rVV10": -1.64, "rev-vdW-DF2": -1.46, "optB88-vdW": -1.42, "spread": "0.22 eV (13%)"}, "loss_by_heat": {"equation": "C₅H₁₄NSi* → CH₂* + C₄H₁₂NSi*", "doubts": ["Only the scission of one of each molecule's Si–C bonds was searched. Its other bonds may part far sooner.", "Some of these results are doubtful; see the notes after them."], "top_eV": {"r²SCAN+rVV10": 0.28, "rev-vdW-DF2": 0.26, "optB88-vdW": 0.36, "spread": "0.10 eV (36%)"}, "vibrations": "calculated and estimated", "log10_rate_of_crossing_its_top_per_molecule_per_second": {"r²SCAN+rVV10": [9.5, 10.1, 10.5], "rev-vdW-DF2": [9.8, 10.3, 10.7], "optB88-vdW": [8.6, 9.4, 9.9], "spread": [1.2, 0.9, 0.8]}, "notes_on_the_results": {"doubts": ["By r²SCAN+rVV10 at 250 °C its product mostly falls back, so its rate of crossing is an upper limit on its decomposing by this path.", "In C₅H₁₄NSi* → CH₂* + C₄H₁₂NSi* nothing was followed to the gas. Its products lie where the path ended, which may be far above their lowest places. So the molecule may decompose nearly as fast as it crosses that top."]}}, "loss_by_H₂O": {"equation": "C₅H₁₄NSi* + H₂O → SiMe₃(NMe₂) + OH*", "doubts": ["Some of these results are doubtful; see the notes after them."], "top_eV": {"r²SCAN+rVV10": 0.18, "rev-vdW-DF2": 0.24, "optB88-vdW": 0.16, "spread": "0.08 eV (44%)"}, "reaction_energy_with_the_by_product_in_the_gas_eV": {"r²SCAN+rVV10": 0.45, "rev-vdW-DF2": 0.39, "optB88-vdW": 0.39, "spread": "0.06 eV (13%)"}, "the_same_with_the_product_settled_to_a_lower_form_which_the_rates_do_not_use_eV": {"r²SCAN+rVV10": -0.12, "rev-vdW-DF2": -0.11, "optB88-vdW": -0.07, "spread": "0.05 eV (42%)"}, "vibrations": "calculated", "log10_rate_per_molecule_per_second": {"r²SCAN+rVV10": [1.1, 1.3, 1.6], "rev-vdW-DF2": [0.4, 0.8, 1.1], "optB88-vdW": [1.3, 1.5, 1.7], "spread": [0.9, 0.7, 0.6]}, "notes_on_the_results": {"doubts": ["This is of H₂O's binding. The face has rearranged under the bound molecule, in that 1 of its Mo–H and 1 of its Mo–C bonds parted. The binding includes that, and no barrier to it was searched for.", "The layer is crowded, in that its weakest molecule gains 0.4 eV less than a lone one in r²SCAN+rVV10. Any one molecule's loss can relieve that, so a fast loss may only thin the layer."]}}}, "HfO₂": {"height_Å": 3.5, "bonds_to_the_face": {"Si–O": {"for_each_molecule": 1.0, "mean_Å": 1.66}}, "share_of_the_face_hidden_from_above": 0.76, "widest_opening_from_above_Å": 3.5, "widest_opening_with_one_missing_Å": 5.1, "face's_protons_left_in_the_cell": {"O–H": 5}, "energy_of_adding_the_first_eV": {"r²SCAN+rVV10": -1.02, "rev-vdW-DF2": -0.89, "optB88-vdW": -1.01, "HSE06-D3(BJ)": -1.08, "ωB97M-V": -1.03, "spread": "0.19 eV (19%)"}, "loss_by_heat": {"equation": "C₃H₉OSi* + H* → C₃H₁₀OSi", "top_eV": {"r²SCAN+rVV10": 0.8, "rev-vdW-DF2": 0.73, "optB88-vdW": 0.74, "HSE06-D3(BJ)": 0.8, "ωB97M-V": 0.88, "spread": "0.15 eV (19%)"}, "note": "In r²SCAN+rVV10 its top is crossed far faster than this, and the rate is set by the escape of what leaves.", "reaction_energy_with_the_by_product_adsorbed_eV": {"r²SCAN+rVV10": 0.79, "rev-vdW-DF2": 0.72, "optB88-vdW": 0.72, "HSE06-D3(BJ)": 0.78, "ωB97M-V": 0.82, "spread": "0.10 eV (13%)"}, "reaction_energy_with_the_by_product_in_the_gas_eV": {"r²SCAN+rVV10": 2.28, "rev-vdW-DF2": 2.02, "optB88-vdW": 2.25, "HSE06-D3(BJ)": 2.31, "ωB97M-V": 2.36, "spread": "0.34 eV (15%)"}, "vibrations": "calculated", "log10_rate_per_molecule_per_second": {"r²SCAN+rVV10": [-7.8, -2.8, 0.5], "rev-vdW-DF2": [-4.7, -0.3, 2.6], "optB88-vdW": [-7.4, 0.8], "HSE06-D3(BJ)": [-8.2, -3.1, 0.3], "ωB97M-V": [-8.7, -3.6, -0.1]}}, "loss_by_H₂O": {"equation": "C₃H₉OSi* + H₂O → C₃H₁₀OSi + OH*", "top_eV": {"r²SCAN+rVV10": 0.07, "rev-vdW-DF2": 0.14, "optB88-vdW": 0.12, "HSE06-D3(BJ)": 0.21, "ωB97M-V": 0.15, "spread": "0.14 eV"}, "reaction_energy_with_the_by_product_in_the_gas_eV": {"r²SCAN+rVV10": 0.47, "rev-vdW-DF2": 0.45, "optB88-vdW": 0.6, "HSE06-D3(BJ)": 0.62, "ωB97M-V": 0.55, "spread": "0.17 eV (36%)"}, "vibrations": "calculated", "log10_rate_per_molecule_per_second": {"r²SCAN+rVV10": [0.6, 1.0, 1.1], "rev-vdW-DF2": [0.1, 0.3, 0.5], "optB88-vdW": [0.1, 0.5, 0.7], "HSE06-D3(BJ)": [-0.7, -0.3, 0.0], "ωB97M-V": [-0.4, 0.3, 0.5], "spread": [1.3, 1.3, 1.1]}}}}, "precursor_on_a_full_layer": {"HfO₂": {"note": "These take the layer as given, though r²SCAN+rVV10 doesn't show it to stay at 350 °C.", "cell": "1.19 nm², with 141 atoms in the slab and its layer, 1×1 k-points and a cutoff of 540 eV", "not_searched": ["The clean face's reaction ZnEt₂ → ZnEt* + Et* wasn't searched here."], "whole_molecule": {"held_by": "no bond or hydrogen bond, going by distances", "shortest_distances_Å": {"its Zn to an inhibitor's H": 2.57}, "height_of_its_Zn_above_the_undisturbed_layer's_highest_heavy_atom_Å": -0.3, "bader_charge_of_the_bound_molecule_e": -0.01, "binding_energy_eV": {"r²SCAN+rVV10": -0.65, "rev-vdW-DF2": -0.46, "optB88-vdW": -0.71, "HSE06-D3(BJ)": -0.66, "ωB97M-V": -0.68, "spread": "0.25 eV (38%)"}, "vibrations": "estimated", "desorption": {"log10_prefactor_per_second_at_250_C": 17.0, "log10_rate_constant_per_second": {"r²SCAN+rVV10": [10.6, 11.8, 12.6], "rev-vdW-DF2": [12.8, "at once", "at once"], "optB88-vdW": [9.8, 11.2, 12.1], "HSE06-D3(BJ)": [10.4, 11.7, 12.5], "ωB97M-V": [10.2, 11.5, 12.4], "spread": [3.0, null, null]}}}, "fastest_reaction_by_r²SCAN+rVV10_at_250_C": {"equation": "O–H* + ZnEt₂ → O–ZnEt* + C₂H₆", "sort": "exchange of its Et with the face's O–H", "lengths_at_its_top_Å": {"O–H, parting": 1.14, "Zn–C, parting": 2.14, "H–C, forming": 1.51, "Zn–O, forming": 2.75}, "barrier_eV": {"r²SCAN+rVV10": 0.56, "rev-vdW-DF2": 0.72, "optB88-vdW": 0.68, "HSE06-D3(BJ)": 0.57, "ωB97M-V": 0.66, "spread": "0.16 eV (29%)"}, "top_eV": {"r²SCAN+rVV10": -0.1, "rev-vdW-DF2": 0.26, "optB88-vdW": -0.03, "HSE06-D3(BJ)": -0.09, "ωB97M-V": -0.03, "spread": "0.36 eV (360%)"}, "reaction_energy_with_the_by_product_in_the_gas_eV": {"r²SCAN+rVV10": -1.65, "rev-vdW-DF2": -1.38, "optB88-vdW": -1.6, "HSE06-D3(BJ)": -1.67, "ωB97M-V": -1.67, "spread": "0.29 eV (18%)"}, "desorption_barrier_of_the_by_product_eV": {"r²SCAN+rVV10": 0.22, "rev-vdW-DF2": 0.19, "optB88-vdW": 0.29, "HSE06-D3(BJ)": 0.23, "ωB97M-V": 0.25, "spread": "0.10 eV (45%)"}, "vibrations": "calculated and estimated", "log10_prefactor_per_second_at_250_C": 11.0}, "log10_rate_of_the_fastest_reaction_per_site_per_second": {"r²SCAN+rVV10": [-0.4, -0.7, -0.9], "rev-vdW-DF2": [-4.6, -4.1, -3.7], "optB88-vdW": [-1.2, -1.3, -1.4], "HSE06-D3(BJ)": [-0.4, -0.7, -0.9], "ωB97M-V": [-1.2, -1.4, -1.4], "spread": [4.2, 3.4, 2.8]}, "other_reactions": [{"equation": "O–[C₃H₉Si]* + ZnEt₂ → O–ZnEt* + [C₃H₉Si]Et, where the inhibitor's group is in square brackets", "doubts": ["Some of these results are doubtful; see the notes after them."], "r²SCAN+rVV10": {"reaction_energy_with_the_by_product_in_the_gas_eV": -0.02}, "notes_on_the_results": {"doubts": ["Other bonds changed too, or an inhibitor was pushed up, and the energies include that."]}}]}}, "precursor_on_a_layer_with_one_molecule_missing": {"Mo(110)": {"note": "These take the layer as given, though r²SCAN+rVV10 doesn't show it to stay at 150 or 250 or 350 °C.", "cell": "1.54 nm², with 130 atoms in the slab and its layer, 2×2 k-points and a cutoff of 510 eV", "not_searched": ["No further reaction was searched, since in the learned potential the precursor reacts freely with the face itself."], "whole_molecule": {"held_by": "bonding of its Zn to the face's Mo and bonding of its C to the face's Mo", "shortest_distances_Å": {"its Zn to the face's Mo": 2.57}, "height_of_its_Zn_above_the_undisturbed_layer's_highest_heavy_atom_Å": -2.7, "bader_charge_of_the_bound_molecule_e": -0.51, "binding_energy_eV": {"r²SCAN+rVV10": -2.04, "rev-vdW-DF2": -1.72, "optB88-vdW": -1.8, "spread": "0.32 eV (16%)"}, "vibrations": "estimated", "desorption": {"log10_prefactor_per_second_at_250_C": 17.1, "log10_rate_constant_per_second": {"r²SCAN+rVV10": [-6.4, -1.9, 1.1], "rev-vdW-DF2": [-2.6, 1.2, 3.7], "optB88-vdW": [-3.6, 0.4, 3.1], "spread": [3.8, 3.1, 2.6]}}}, "fastest_reaction_by_r²SCAN+rVV10_at_250_C": {"equation": "ZnEt₂ → its products* (Zn–C parted)", "doubts": ["Some of these results are doubtful; see the notes after them."], "sort": "the reaction of a pose as DFT relaxed it", "vibrations": "estimated", "notes_on_the_results": {"doubts": ["No barrier was found on the path to its product, so its rate is an upper limit.", "That nothing hinders its way from the gas is the learned potential's finding alone."]}}, "log10_rate_of_the_fastest_reaction_per_site_per_second": {"r²SCAN+rVV10": [4.4, 4.3, 4.3], "rev-vdW-DF2": [4.4, 4.3, 4.3], "optB88-vdW": [4.4, 4.3, 4.3], "spread": [0.0, 0.0, 0.0]}}, "HfO₂": {"note": "These take the layer as given, though r²SCAN+rVV10 doesn't show it to stay at 350 °C.", "cell": "1.19 nm², with 129 atoms in the slab and its layer, 1×1 k-points and a cutoff of 540 eV", "not_searched": ["The clean face's reaction ZnEt₂ → ZnEt* + Et* wasn't searched here."], "whole_molecule": {"held_by": "bonding of its Zn to the face's O", "shortest_distances_Å": {"its Zn to the face's O": 2.16}, "height_of_its_Zn_above_the_undisturbed_layer's_highest_heavy_atom_Å": -2.8, "bader_charge_of_the_bound_molecule_e": -0.04, "binding_energy_eV": {"r²SCAN+rVV10": -0.98, "rev-vdW-DF2": -0.72, "optB88-vdW": -0.98, "HSE06-D3(BJ)": -1.13, "ωB97M-V": -1.04, "spread": "0.41 eV (42%)"}, "vibrations": "estimated", "desorption": {"log10_prefactor_per_second_at_250_C": 17.4, "log10_rate_constant_per_second": {"r²SCAN+rVV10": [7.0, 9.0, 10.3], "rev-vdW-DF2": [10.1, 11.5, 12.5], "optB88-vdW": [7.1, 9.1, 10.4], "HSE06-D3(BJ)": [5.3, 7.6, 9.2], "ωB97M-V": [6.4, 8.5, 9.9], "spread": [4.8, 3.9, 3.3]}}}, "fastest_reaction_by_r²SCAN+rVV10_at_250_C": {"equation": "O–H* + ZnEt₂ → O–ZnEt* + C₂H₆", "sort": "exchange of its Et with the face's O–H", "lengths_at_its_top_Å": {"O–H, parting": 1.23, "Zn–C, parting": 2.12, "H–C, forming": 1.43, "Zn–O, forming": 2.79}, "barrier_eV": {"r²SCAN+rVV10": 0.27, "rev-vdW-DF2": 0.31, "optB88-vdW": 0.31, "HSE06-D3(BJ)": 0.36, "ωB97M-V": 0.48, "spread": "0.21 eV (78%)"}, "top_eV": {"r²SCAN+rVV10": -0.71, "rev-vdW-DF2": -0.41, "optB88-vdW": -0.66, "HSE06-D3(BJ)": -0.77, "ωB97M-V": -0.56, "spread": "0.36 eV (51%)"}, "reaction_energy_with_the_by_product_in_the_gas_eV": {"r²SCAN+rVV10": -1.81, "rev-vdW-DF2": -1.57, "optB88-vdW": -1.78, "HSE06-D3(BJ)": -1.91, "ωB97M-V": -1.84, "spread": "0.34 eV (19%)"}, "desorption_barrier_of_the_by_product_eV": {"r²SCAN+rVV10": 0.41, "rev-vdW-DF2": 0.31, "optB88-vdW": 0.45, "HSE06-D3(BJ)": 0.41, "ωB97M-V": 0.42, "spread": "0.14 eV (34%)"}, "vibrations": "calculated and estimated", "log10_prefactor_per_second_at_250_C": 12.6}, "log10_rate_of_the_fastest_reaction_per_site_per_second": {"r²SCAN+rVV10": [4.4, 4.3, 4.2], "rev-vdW-DF2": [4.1, 3.4, 2.8], "optB88-vdW": [4.4, 4.3, 4.2], "HSE06-D3(BJ)": [4.4, 4.3, 4.3], "ωB97M-V": [4.4, 4.2, 3.8], "spread": [0.3, 0.9, 1.5]}, "other_reactions": [{"equation": "O–[C₃H₉Si]* + ZnEt₂ → O–ZnEt* + [C₃H₉Si]Et, where the inhibitor's group is in square brackets", "r²SCAN+rVV10": {"reaction_energy_with_the_by_product_in_the_gas_eV": 0.06}}]}}, "comparison": {"about": "These are calculated steps on ideal slabs, and no forecast of whether or where a film grows, even where the methods agree. A rule that we built on such steps called 22 of 50 published cases of selective deposition rightly (44%), where always saying “no selectivity” gets 25. What follows comes from the same states as the rates above. The precursor's uptake is how often an empty site gains it for at least a second. Where the bound molecule stays that long, every collision is assumed to count, less any that a calculated saddle before that state turns back. Otherwise it's the collisions times the chance of its likeliest reaction that leaves its central atom there. It has a range where a product can fall back or carry that atom off, or where the whole molecule, if it ignored its neighbours, would fill most sites but leaves within a second, as the further step that uses that state up takes a second or no time. Where r²SCAN+rVV10 has a by-product leave within that second, its calculated exit is the further step, and gives no range. By our own criterion the inhibitor stays where a lone molecule takes the layer's form within 100 s at 100 Pa, and then can't return to the gas within a second. A form that loses an H to a metal, or an acidic one to a bare metallic nitride's N or a metal's adsorbed O (whose hop to the metal is assumed), stays instead unless it's over 0.2 eV uphill in free energy, with that H adsorbed or gone as H₂ at 0.1 Pa, and always where we lack the H's energy. The layer is then taken to be complete, unless heat removes one of its molecules, or takes one over the top of a scission on a metal (other than a β hydrogen's), within a second, which may only thin it, and the precursor then has no rate. Nor has it where a form that wouldn't last crosses such a top, or loses one of two fragments other than H, sooner than it returns to the gas. Otherwise, where no form stays the surface is taken to be clean, though a few molecules may still break there, and where only another form does, whose layer wasn't calculated, the precursor has no rate. A layer is full by our own cut-off on what a further molecule gains, and a missing molecule's site is as it was before the inhibitor came. Further bonds, cross-links and reactions of a molecule's leftover ligands are left out, and only a few sorts of loss were searched. A form that has given off a by-product is assumed not to return, though on a hydroxylated oxide it might, by taking a neighbouring OH's proton.", "the_inhibitor's_fate": {"Mo(110)": {"note": "These leave out a possible way of decomposing, which wasn't searched.", "r²SCAN+rVV10": ["thins or decomposes", "thins or decomposes", "thins or decomposes"], "rev-vdW-DF2": ["thins or decomposes", "thins or decomposes", "thins or decomposes"], "optB88-vdW": ["thins or decomposes", "thins or decomposes", "thins or decomposes"]}, "HfO₂": {"r²SCAN+rVV10": ["stays", "stays", "thins or decomposes"], "rev-vdW-DF2": ["stays", "stays", "thins or decomposes"], "optB88-vdW": ["stays", "stays", "thins or decomposes"], "HSE06-D3(BJ)": ["stays", "stays", "thins or decomposes"], "ωB97M-V": ["stays", "stays", "stays"]}}, "log10_of_the_precursor's_uptake_on_Mo(110)_over_that_on_HfO₂": {"without the inhibitor": {"r²SCAN+rVV10": [0.2, 0.8, 1.5], "rev-vdW-DF2": [2.9, 3.4, 3.7], "optB88-vdW": [1.5, 2.2, 2.7], "spread": [2.7, 2.6, 2.2]}}, "at_250_C": {"the inhibitor": "By r²SCAN+rVV10, on Mo(110) the inhibitor thins or decomposes, and on HfO₂ it stays. On Mo(110) heat breaks up a better-held molecule of the layer in very roughly 10^-10 s (C₅H₁₄NSi* → CH₂* + C₄H₁₂NSi*, -0.3 eV), though its fragments may rejoin. What that leaves can differ from the calculated gap. On Mo(110) H₂O removes a better-held molecule of the layer in about 10^-1 s (C₅H₁₄NSi* + H₂O → SiMe₃(NMe₂) + OH*, +0.4 eV), which may only thin it, as it's crowded. What that leaves can differ from the calculated gap. On HfO₂ heat removes a better-held molecule of the layer in about 10^3 s (C₃H₉OSi* + H* → C₃H₁₀OSi, +2.3 eV). What that leaves can differ from the calculated gap. On HfO₂ H₂O removes a better-held molecule of the layer in about 10^-1 s (C₃H₉OSi* + H₂O → C₃H₁₀OSi + OH*, +0.5 eV). What that leaves can differ from the calculated gap. On HfO₂ one more molecule would still lower the free energy, by about 0.8 eV, so a real layer is probably denser, and may block better.", "without the inhibitor": "By r²SCAN+rVV10, on Mo(110) the precursor binds by 2.0 eV and stays, and is assumed to be taken up at every collision, which is an upper limit, as any barrier on its way in is left out. On HfO₂ the precursor is taken up by reacting (O–H* + ZnEt₂ → O–ZnEt* + C₂H₆), at about 10^3 s⁻¹. Its calculated uptake is within tenfold on the two by r²SCAN+rVV10, but at least tenfold faster on Mo(110) by rev-vdW-DF2 and optB88-vdW. It's over 1 s⁻¹ on both by all 3 methods."}}, "run_times": {"about": "Measured hours of all the calculations that this pair draws on, most of which other records share. A card is a GPU.", "programs": ["dft", "dft", "PET-MAD-S 1.6.0", "simple-dftd3 1.7"], "r²SCAN+rVV10": {"core_hours": 1845.64}, "rev-vdW-DF2": {"core_hours": 182.7}, "optB88-vdW": {"core_hours": 202.23}, "HSE06-D3(BJ)": {"core_hours": 92.03, "card_hours": 0.21}, "ωB97M-V": {"core_hours": 378.02, "card_hours": 0.47}, "searches, and other runs": {"core_hours": 672.96, "card_hours": 0.29}}}